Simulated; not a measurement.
{"formula": "Y4SiAs2Se", "space_group": "I-4m2", "property": "electric field gradients and quadrupole couplings", "method": {"name": "r²SCAN", "program": "dft", "known_error": "In our tests on 74 crystals, 83 quadrupole couplings of various elements lay typically 10% from the measured ones, and within 25% four times in five, though small ones can be far off."}, "notes": ["The gradients are for atoms at rest. Vzz is the tensor's principal value of largest size. A coupling is the size of eQVzz/h, for the isotope's tabulated quadrupole moment Q (Stone, IAEA, INDC(NDS)-0833, 2021). A site's number counts its element's sites in the structure's order."], "caution": "Some of these results are doubtful; see the notes after them.", "values": {"sites": {"Y1": {"Vzz_1e21_V_per_m2": 5.89, "asymmetry": 0.48}, "Y2": {"Vzz_1e21_V_per_m2": 3.8, "asymmetry": 0.62}, "Si": {"Vzz_1e21_V_per_m2": -0.68, "asymmetry": 0.0}, "As1": {"Vzz_1e21_V_per_m2": 1.49, "asymmetry": 0.0, "Vzz_axis": "along c (towards a neighbouring Y)", "isotope": "75As", "quadrupole_coupling_size_MHz": 11.2, "highest_NQR_line_MHz": 5.6}, "As2": {"Vzz_1e21_V_per_m2": -2.96, "asymmetry": 0.0, "Vzz_axis": "along c (towards a neighbouring Y)", "isotope": "75As", "quadrupole_coupling_size_MHz": 22.3, "highest_NQR_line_MHz": 11.1}, "Se": {"Vzz_1e21_V_per_m2": -0.75, "asymmetry": 0.0}}}, "structure": {"cell": {"a": 5.816, "c": 11.648}, "sites": [["Y", "4e", 0, 0, 0.2487], ["Y", "4f", 0, 0.5, 0.0038], ["Si", "2a", 0, 0, 0], ["As", "2b", 0, 0, 0.5], ["As", "2c", 0, 0.5, 0.25], ["Se", "2d", 0, 0.5, 0.75]], "relaxed_in": "r²SCAN", "starting_structure": "a calculated one from the Alexandria database"}, "ground_state": {"method": "r²SCAN", "program": "dft", "energy_above_hull_meV_per_atom": 29, "magnetic_order": "none"}, "notes_on_the_results": {"notes": ["By Löwdin's projections, As1's p orbital along the axis of Vzz holds 1.35 electrons, and the two across it 1.36 each on average; As2's p orbital along the axis of Vzz holds 1.37 electrons, and the two across it 1.36 each on average. These counts move charge from anions to cations, so they compare only between sites with like neighbours, and to about 0.03 electron. In our tests an imbalance of under 0.2 electron followed the gradient poorly.", "At Y1, Y2, Si and Se, a coarser mesh of k-points may change the gradient by up to a quarter, or by 0.04 × 10²¹ V/m² where it is small."]}, "run_times": {"this_property": ["r²SCAN single point with electric field gradients (8 atoms, 2,025 k-points): 18 s on 16 vCPUs (AMD EPYC).", "r²SCAN single point with electric field gradients (8 atoms, 972 k-points): 36 s on 4 vCPUs (AMD EPYC).", "r²SCAN single point (8 atoms, 432 k-points): 22 s on 4 vCPUs (AMD EPYC).", "Together these used 8.7 vCPU-minutes."]}}